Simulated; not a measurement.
{"formula": "CsFeVF6", "space_group": "Imma", "property": "orbital make-up of the electronic states", "method": {"name": "r²SCAN+U (U = 2.5 eV on Fe and 1 eV on V), with Löwdin's projections of the states", "program": "our DFT code", "known_error": "In our tests on eleven compounds of Cr to Ni, VASP's U, which acts on other orbitals than our DFT code's, gave the d states 1 to 9 points more of the valence edge, in one made the lowest empty state another band's, and moved the d states' centre up by up to 0.4 eV and the anion's p down by up to 0.6 in the five where those were compared, while another choice of orbitals often changes a share by 10 to 60% of itself."}, "notes": ["Our DFT code projects the states on free atoms' orbitals, made orthogonal by Löwdin's method, and our own script averages over energy, so counts and shares are approximate.", "A shell's centre is the mean energy of the middle 80% of its filled states, over all its element's atoms, and its marks are the means around their 10% and 90% points. Its count includes its share of the bonds, so a formally empty shell has one too.", "What a shell has below the lowest energy that is counted, as in the 2s bands of N, O and F, is left out, so its count can be short.", "Energies are from the valence-band top, and states are counted down to −12 eV, or −17 for Cs 5p. A shell may have gaps between its marks, so its centre is a mean and needn't be a level. Weight in a distant band can pull a mark far out, and the centre too.", "The U lowers the filled states of the shell that it acts on and raises the empty ones, so these figures depend on its size.", "The shares of the highest filled and the lowest empty state are means over any states that are degenerate with them. Those within 0.3 eV can differ, since a flatter band nearby can outweigh that state.", "The rest of the states lies in shells that aren't named, such as most elements' outer s, or in no orbital, as between the atoms. Most metals' empty p shells aren't projected on, so their neighbours' counts and shares take in part of that weight.", "The empty d shell of Cs isn't projected on, so the other atoms' shares take in part of that weight.", "These states are calculated without spin–orbit coupling, which would split Cs 5p.", "The remaining notes are on the crystal's structure and ground state.", "In our tests on five chlorides and bromides, the gap in r²SCAN with a U was up to 1.5 eV too narrow. We have tested no fluoride, whose gap may be several eV too narrow.", "r²SCAN+U can choose the wrong magnetic order, or give one to a crystal that really has none."], "caution": "The crystal's structure or ground state is in some doubt; see the notes after the results.", "values": {"filled_shells": {"Cs 5p": {"electrons_per_atom": 6.0, "centre_eV": -8.2, "lower_mark_eV": -8.4, "upper_mark_eV": -7.5}, "Fe 3d": {"electrons_per_atom": 6.1, "centre_eV": -3.23, "lower_mark_eV": -6.6, "upper_mark_eV": -0.3}, "V 3d": {"electrons_per_atom": 2.9, "centre_eV": -2.83, "lower_mark_eV": -6.7, "upper_mark_eV": -0.5}, "F 2p": {"electrons_per_atom": 5.7, "centre_eV": -5.35, "lower_mark_eV": -6.9, "upper_mark_eV": -4.0}}, "shares_within_0.3_eV_of_the_valence_band_top_percent": {"Fe 3d": 92, "F 2p": 6, "V 3d": 2, "the rest": 1}, "shares_within_0.3_eV_of_the_conduction_band_bottom_percent": {"V 3d": 87, "F 2p": 11, "Fe 3d": 1, "the rest": 2}, "shares_of_the_highest_filled_state_percent": {"Fe 3d": 94, "F 2p": 6, "the rest": 1}, "shares_of_the_lowest_empty_state_percent": {"V 3d": 87, "F 2p": 11, "the rest": 2}}, "structure": {"cell": {"a": 7.284, "b": 7.581, "c": 10.496}, "sites": [["Cs", "4e", 0, 0.25, 0.6287], ["Fe", "4c", 0.25, 0.25, 0.25], ["V", "4a", 0, 0, 0], ["F", "4e", 0, 0.25, 0.3281], ["F", "4e", 0, 0.25, 0.9413], ["F", "16j", 0.1875, 0.0427, 0.124]], "relaxed_in": "r²SCAN+U (U = 2.5 eV on Fe and 1 eV on V)", "starting_structure": "a calculated one from the Materials Project"}, "ground_state": {"method": "r²SCAN+U", "program": "our DFT code", "energy_above_hull_meV_per_atom": 0, "magnetic_order": "antiferromagnetic"}, "notes_on_the_results": {"notes": ["The highest energy at which Cs 5p holds most of the states is −8.04 eV, and the next band begins 0.55 eV above that.", "The remaining notes are on the crystal's structure and ground state.", "The electrons with a U may settle in several states, and this is the lowest that a search found in this cell."]}, "run_times": {"this_property": ["Our DFT code, r²SCAN+U single point with density of states (18 atoms, 5×5×5 k-mesh, 11×11×11 k-mesh for the density of states, spin-polarised): 12 min on 16 vCPUs (Intel Xeon)."]}}